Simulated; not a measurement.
{"formula": "ScAgZn10", "space_group": "Pmmm", "property": "vacancy", "of": {"defect": "Ag vacancy", "charge": 0}, "method": {"name": "r²SCAN supercell, relaxed in a fixed cell", "program": "dft", "known_error": "In 25 pure metals the vacancy's energy was 0.3 eV from the measured one on average and up to 1.1 eV off; no alloy or metallic compound was checked, and of magnetic compounds only two oxides, whose O vacancies were 0.3 and 0.9 eV too high."}, "structure": {"cell": {"a": 4.196, "b": 5.034, "c": 8.875}, "sites": [["Sc", "1a", 0, 0, 0], ["Ag", "1g", 0, 0.5, 0.5], ["Zn", "1d", 0.5, 0, 0.5], ["Zn", "1f", 0.5, 0.5, 0], ["Zn", "2q", 0, 0, 0.3396], ["Zn", "2r", 0, 0.5, 0.1838], ["Zn", "4v", 0.5, 0.2416, 0.2389]], "relaxed_in": "r²SCAN", "starting_structure": "a calculated one from the Alexandria database"}, "values": {"formation_energy_with_its_atom_put_in_its_element_eV": null, "element_as": null, "change_of_net_moment_muB": null}, "ground_state": {"method": "r²SCAN", "program": "dft", "energy_above_hull_meV_per_atom": 80, "magnetic_order": "none"}, "notes_on_the_results": {"notes": ["Its energy isn't settled. The crystal itself has a lower form, into which the defect lets it relax. With the atom put back, the supercell of 48 atoms relaxes to 12 meV per atom under the crystal, or 0.57 eV in all. There Ag has moved furthest, by 1.15 Å, and to within 0.1 Å the space group is Fmmm. In a supercell of 48 atoms that repeats every 9.8 Å, the calculation gave 0.43 eV for the vacancy, against fcc Ag (space group Fm-3m). The vacancy is set against the supercell relaxed without it, which lies 0.57 eV under the undistorted crystal. A lone vacancy's energy in this crystal may be very different, so nothing here counts as a value. A learned potential (PET-OMat) finds the crystal itself ready to distort, as DFT does, so DFT started from the undistorted crystal. Other minima weren't looked for, and one may be lower."]}, "run_times": {"this_property": ["The learned potential PET-OMat, relaxations of a supercell with a vacancy (47 atoms, 1 defect position): 55 s on 16 vCPUs (Intel Xeon).", "r²SCAN relaxation in a fixed cell, 2 runs (3×3×3 k-mesh): 31 s (48 atoms, 6 steps) and 48 s (47 atoms, 9 steps) on 16 vCPUs (Intel Xeon).", "r²SCAN single point, 5 runs: from 16 s (47 atoms, 3×3×3 k-mesh, spin-polarised) to 85 s (48 atoms, 6×6×6 k-mesh) on 16 vCPUs, summing to 3.9 min.", "r²SCAN single point (12 atoms, 108 k-points): 9 s on 4 vCPUs (AMD EPYC).", "Together these used 98 vCPU-minutes.", "Its runs, timed or not, include those on the perfect crystal, but not any shared ones behind its element's energy."]}}